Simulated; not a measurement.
{"formula": "Na5US5", "space_group": "C2/m", "property": "electric field gradients and quadrupole couplings", "method": {"name": "r²SCAN", "program": "dft", "known_error": "In our tests on 74 crystals, none a known magnet or with a U, 83 quadrupole couplings lay typically 10% from the measured ones, but small ones can be far off, and in four salts with nearly degenerate d orbitals Fe's Mössbauer splittings were mostly 1.6 to 3 times too large."}, "notes": ["The gradients are for atoms at rest. Vzz is the tensor's principal value of largest size. A coupling is the size of eQVzz/h, for the isotope's tabulated quadrupole moment Q (Stone, IAEA, INDC(NDS)-0833, 2021). A site's number counts its element's sites in the structure's order.", "Spin–orbit coupling is left out, which can move the gradients at and beside U. In our tests it moved some heavy elements' by next to nothing, and Bi's in Bi₂Se₃ by over half.", "The gradients are those of the magnetic state, whose order, uneven filling of the orbitals or slight distortion can give a site a gradient or an asymmetry that the structure's symmetry forbids. Where it makes a site's atoms differ, the largest is given. An NQR line leaves out the hyperfine field of that order, which would split it.", "The remaining notes are on the crystal's structure and ground state.", "A partly filled 5f shell has several states in r²SCAN, and a calculation can end in one that is up to 0.1 eV per atom above the lowest, with another gap and another ranking of the magnetic orders.", "The ground state's moments on uranium are the spins alone, without the orbital moments that spin–orbit coupling brings. The real moments on uranium, and their order, may be quite different, or they may vanish.", "r²SCAN puts the filled 5f levels of uranium too high and the empty ones too low, so the real gap may be much wider than r²SCAN's.", "With spin–orbit coupling a gap in r²SCAN is usually too narrow, so it needn't be nearer the real one than the gap without.", "r²SCAN can choose the wrong magnetic order, or give one to a crystal that really has none."], "caution": "Some of these results are doubtful; see the notes after them.", "structure": {"cell": {"a": 13.132, "b": 5.465, "c": 7.865, "beta": 108.4}, "sites": [["Na", "2a", 0, 0, 0], ["Na", "4i", 0.3061, 0, 0.1747], ["Na", "4i", 0.3177, 0, 0.6403], ["U", "2c", 0, 0, 0.5], ["S", "2d", 0, 0.5, 0.5], ["S", "4i", 0.142, 0, 0.3324], ["S", "4i", 0.1525, 0, 0.8107]], "relaxed_in": "r²SCAN", "starting_structure": "a calculated one from the Open Quantum Materials Database"}, "values": {"sites": {"Na1": {"Vzz_1e21_V_per_m2": 2.48, "asymmetry": 0.44, "Vzz_axis": "along b", "isotope": "23Na", "quadrupole_coupling_size_MHz": 6.24, "highest_NQR_line_MHz": 3.22}, "Na2": {"Vzz_1e21_V_per_m2": -0.95, "asymmetry": 0.82, "Vzz_axis": "along b (towards a neighbouring S)", "isotope": "23Na", "quadrupole_coupling_size_MHz": 2.39, "highest_NQR_line_MHz": 1.32}, "Na3": {"Vzz_1e21_V_per_m2": 0.87, "asymmetry": 0.55, "Vzz_axis": "at 24° to its shortest bond (to S)", "isotope": "23Na", "quadrupole_coupling_size_MHz": 2.19, "highest_NQR_line_MHz": 1.15}, "U": {"Vzz_1e21_V_per_m2": null}, "S1": {"Vzz_1e21_V_per_m2": 1.83, "asymmetry": 0.23, "isotope": "33S", "quadrupole_coupling_size_MHz": 3.07, "highest_NQR_line_MHz": 1.55}, "S2": {"Vzz_1e21_V_per_m2": -1.36, "asymmetry": 0.09, "isotope": "33S", "quadrupole_coupling_size_MHz": 2.29, "highest_NQR_line_MHz": 1.15}, "S3": {"Vzz_1e21_V_per_m2": -0.99, "asymmetry": 0.75, "isotope": "33S", "quadrupole_coupling_size_MHz": 1.65, "highest_NQR_line_MHz": 0.901}}}, "ground_state": {"method": "r²SCAN", "program": "dft", "energy_above_hull_meV_per_atom": 11, "magnetic_order": "antiferromagnetic"}, "notes_on_the_results": {"notes": ["In 10²¹ V/m², Vzz comes out as +23.8 (asymmetry 0.19) at U. That isn't given as a value, since the f shell may be partly filled, and this calculation can't be relied on for which of its orbitals are filled.", "Where the asymmetry is near 1, Vzz's sign and axis say little."]}, "run_times": {"this_property": ["r²SCAN single point with electric field gradients (22 atoms, 90 k-points, spin-polarised): 75 s on 16 vCPUs (AMD EPYC)."]}}